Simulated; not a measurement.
{"formula": "SiO2", "space_group": "C2/c", "property": "elastic stiffness", "method": {"name": "r²SCAN, from the stresses under strains of about 1% with the atoms relaxed, at 0 K", "program": "dft", "known_error": "In our tests of r²SCAN on semiconductors and insulators without moments, the bulk modulus was typically 6% from the measured one (167 crystals), and the shear modulus 4%, mostly too high (57)."}, "notes": ["The constants are the independent ones, in Voigt's notation, with x along a and y in the plane of a and b.", "The first three moduli are a polycrystal's, as Hill's means of Reuss's and Voigt's bounds, and they give the sound speeds and the Debye temperature. The hydrostatic bulk modulus is a single crystal's, in the limit of zero pressure. The minimum conductivity is Cahill's estimate of what vibrations alone would carry in the same solid fully disordered, at high temperature, and isn't the crystal's.", "An elastically stable crystal can still have unstable vibrations.", "The remaining notes are on the crystal's structure and ground state.", "The measured crystal that matches it was made under high pressure, and may be only metastable at normal pressure.", "A real form can lie above another if it is made at high pressure or temperature. DFT can also misrank two forms, as r²SCAN puts rutile above anatase, and hcp Co above bcc.", "The gap in r²SCAN is typically 20 to 30% too narrow, by our tests."], "caution": "The crystal's structure or ground state is in some doubt; see the notes after the results.", "values": {"bulk_modulus_GPa": 105, "shear_modulus_GPa": 62.5, "young_modulus_GPa": 156, "poisson_ratio": 0.25, "elastically_stable": true, "elastic_constants_GPa": {"C11": 161, "C12": 61.2, "C13": 81.6, "C22": 224, "C23": 43.4, "C33": 226, "C44": 52.3, "C55": 73.4, "C66": 64.8, "C15": 35.8, "C25": -10.5, "C35": 34.6, "C46": -11.2}, "density_g_per_cm3": 2.9, "hydrostatic_bulk_modulus_GPa": 101, "bulk_modulus_bounds_GPa": [101, 109], "shear_modulus_bounds_GPa": [58.5, 66.4], "universal_anisotropy_index": 0.75, "bulk_over_shear_modulus": 1.69, "young_moduli_along_x_y_z_GPa": [111, 190, 178], "linear_compressibilities_along_x_y_z_per_TPa": [4.54, 2.53, 2.79], "longitudinal_sound_speed_km_per_s": 8.06, "transverse_sound_speed_km_per_s": 4.64, "mean_sound_speed_km_per_s": 5.15, "debye_temperature_K": 680, "minimum_lattice_thermal_conductivity_W_per_m_K": 1.9}, "measured": ["The measured bulk modulus is 103 GPa, in a fit that includes two high-pressure phases, at room temperature, by x-ray diffraction under pressure, on single crystals (Bykova et al., Nature Communications, 2018).", "The measured isotropic shear modulus is 60.2 GPa, on a polycrystal (Kulik et al., Journal of the American Ceramic Society, 2019).", "The measured hardness is 10.9 GPa, a Vickers hardness, under 4.9 N, by indentation, on a polycrystal (Kulik et al., Journal of the American Ceramic Society, 2019).", "The measured longitudinal speed of sound is 8.19 km/s, by Voigt–Reuss–Hill averaging, on a single crystal (quoted by Kieffer, Reviews of Geophysics and Space Physics, 1979).", "The measured transverse speed of sound is 4.59 km/s, by Voigt–Reuss–Hill averaging, on a single crystal (quoted by Kieffer, Reviews of Geophysics and Space Physics, 1979).", "The measured Debye temperature is 676 K, from the elastic constants (assessed by Kieffer, Reviews of Geophysics and Space Physics, 1979).", "A bulk modulus that is fitted to volumes under pressure depends on how fast the fit lets it rise with pressure, and can be off by several per cent. At room temperature it also tends to lie below its value at 0 K.", "Crystals usually soften as they warm, so a modulus that is measured at room temperature tends to lie below the true one at 0 K.", "A hardness depends on the load, and on the sample's defects and grain size.", "Measured: Debye temperature 676 K (coesite, 298 K, from elastic constants, sound velocities).", "Measured: Poisson's ratio 0.274 (coesite, 298 K, isotropic aggregate average from single-crystal elastic constants).", "Measured: Poisson's ratio 0.271 (coesite, single crystal, 298 K, Hill average from single-crystal constants, Brillouin scattering).", "Measured: Young's modulus 157.06 GPa (coesite, 298 K, isotropic aggregate average from single-crystal elastic constants).", "Measured: bulk modulus 101 GPa (coesite).", "Measured: bulk modulus 96 GPa (coesite, 300 K).", "Measured: bulk modulus 96 GPa (coesite, single crystal, 298 K, isothermal, diamond-anvil single-crystal XRD).", "Measured: density 2270 kg/m³ (α tridymite).", "Measured: density 2270 kg/m³, or 2.27 g/cm³ (α tridymite).", "Measured: longitudinal speed of sound 8.2 km/s (coesite, 298 K).", "Measured: longitudinal speed of sound 7.6 km/s (coesite, polycrystal, bulk density 2.81 g/cm3).", "Measured: longitudinal speed of sound 8.202 km/s (coesite, single crystal, 298 K, Hill average from single-crystal constants, Brillouin scattering).", "Measured: mean speed of sound 5.042 km/s (measured elastic constants).", "Measured: shear modulus 61.6 GPa (coesite, 298 K, Voigt-Reuss-Hill average).", "Measured: shear modulus 61.6 GPa (coesite, 298 K, isotropic aggregate).", "Measured: transverse speed of sound 4.6 km/s (coesite, single crystal, 298 K, Hill average from single-crystal constants, Brillouin scattering)."], "structure": {"cell": {"a": 7.148, "b": 12.396, "c": 7.134, "beta": 119.56}, "sites": [["Si", "8f", 0.1822, 0.1415, 0.0725], ["Si", "8f", 0.216, 0.4081, 0.4588], ["O", "4c", 0.25, 0.25, 0], ["O", "4e", 0, 0.3659, 0.25], ["O", "8f", 0.0759, 0.1261, 0.5606], ["O", "8f", 0.209, 0.4617, 0.977], ["O", "8f", 0.2343, 0.3536, 0.6721]], "relaxed_in": "r²SCAN", "starting_structure": "a measured one from the Crystallography Open Database"}, "ground_state": {"method": "r²SCAN", "program": "dft", "energy_above_hull_meV_per_atom": 14, "magnetic_order": "none"}, "notes_on_the_results": {"notes": ["The remaining notes are on the crystal's structure and ground state.", "The crystal lies 14 meV per atom above another structure of this formula, a measured one (COD 9005017) in space group P3_221."]}, "run_times": {"this_property": ["r²SCAN relaxation in a fixed cell for the elastic constants, 9 runs (24 atoms, 4×4×4 k-mesh): from 16 s (2 steps) to 77 s (5 steps) on 4 vCPUs, summing to 6.2 min."]}}